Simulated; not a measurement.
{"formula": "LaYSb2O8", "space_group": "I-4", "property": "relaxed structure and formation energy", "method": {"name": "r²SCAN", "program": "dft", "known_error": "On oxides and halides in our tests, it missed measured formation enthalpies by 0.07 eV per atom and volumes by 1% on average. Its competing phases and elements may have used one too. Put on one zero, their energies agreed within 0.13 meV per atom in nine of ten, but about one magnetic run in fifty ended in another state."}, "notes": ["A learned potential took the relaxation's first steps, and DFT finished it. No distortion of lower symmetry was looked for, except any that an order of spins or orbitals brings, so the crystal may be unstable against one.", "The values with spin–orbit coupling rest on a further run, with no atom moved. All the others leave it out.", "The hull is built from a list of measured and predicted phases of these elements, in the same method. Most of those were relaxed by a learned potential and then loosely by DFT, which in a few left the potential's cell as it was.", "In our tests the cohesive energies of 22 transition metals missed by 0.4 eV per atom on average, and a compound carries its elements' errors in proportion.", "A label such as Sb1 counts that element's sites, in the structure's order.", "Our list of phases has no other structure of this formula, so none was compared.", "The gap in r²SCAN is typically 20 to 30% too narrow, by our tests."], "values": {"formation_energy_eV_per_atom": -2.536, "energy_above_hull_meV_per_atom": 69, "cohesive_energy_eV_per_atom": 5.52, "band_gap_eV": 3.33, "gap_is_direct": false, "least_direct_gap_eV": 3.36, "density_g_per_cm3": 6.16, "volume_Å3_per_atom": 13.47, "magnetic_order": "none", "formation_energy_with_spin_orbit_eV_per_atom": -2.53, "band_gap_with_spin_orbit_eV": 3.31, "least_direct_gap_with_spin_orbit_eV": 3.36, "dimensions_of_bonding": 3, "is_polar": false, "nearest_neighbours_Å": {"Sb–O": 1.89, "Y–O": 2.36, "La–O": 2.45}, "neighbours": {"La": "8 O (4 at 2.45 and 4 at 2.52 Å) [LaO₈ triangular dodecahedron]", "Y": "8 O (4 at 2.36 and 4 at 2.42 Å) [YO₈ triangular dodecahedron]", "Sb1": "4 O at 1.90 Å [SbO₄ tetrahedron, angles 107 to 115°]", "Sb2": "4 O at 1.89 Å [SbO₄ tetrahedron, angles 105 to 119°]", "O1": "1 Sb at 1.90 Å, 1 Y at 2.42 Å and 1 La at 2.45 Å", "O2": "1 Sb at 1.89 Å, 1 Y at 2.36 Å and 1 La at 2.52 Å"}, "shortest_distances_of_other_pairs_Å": {"La–Sb": 3.76, "Y–Sb": 3.76, "La–Y": 3.9, "Sb–Sb": 3.9}, "lowest_mixture_of_other_formulas": [{"formula": "LaSbO4", "space_group": "P2_1/c", "share_of_atoms": 0.5, "formation_energy_eV_per_atom": -2.58, "structure_is_from": "the Materials Project"}, {"formula": "YSbO4", "space_group": "P-1", "share_of_atoms": 0.5, "formation_energy_eV_per_atom": -2.629, "structure_is_from": "the Materials Project"}], "energy_above_that_mixture_meV_per_atom": 69}, "structure": {"cell": {"a": 5.32, "c": 11.421}, "sites": [["La", "2a", 0, 0, 0], ["Y", "2c", 0, 0.5, 0.25], ["Sb", "2b", 0, 0, 0.5], ["Sb", "2d", 0, 0.5, 0.75], ["O", "8g", 0.1637, 0.2512, 0.4104], ["O", "8g", 0.1811, 0.7484, 0.8335]], "relaxed_in": "r²SCAN", "before_relaxation": {"source": "a calculated one from the Alexandria database", "space_group": "I-4", "cell": {"a": 5.366, "c": 11.513}, "sites": [["La", "2a", 0, 0, 0], ["Y", "2c", 0, 0.5, 0.25], ["Sb", "2b", 0, 0, 0.5], ["Sb", "2d", 0, 0.5, 0.75], ["O", "8g", 0.1671, 0.2519, 0.4102], ["O", "8g", 0.1828, 0.7492, 0.8345]]}}, "notes_on_the_results": {"notes": ["Through its 8 O, La shares edges with 4 Y, and corners with 8 Sb. Through its 8 O, Y shares edges with 4 La, and corners with 8 Sb. Through its 4 O, each Sb shares corners with 4 La and 4 Y.", "The formation energy is relative to double hcp La, hcp Y (ferromagnetic in r²SCAN, unlike the real metal; the moments lower that metal by about 40 meV per Y atom), rhombohedral Sb and O₂ molecules.", "No moments survive from a start with parallel spins.", "The band gap is indirect, from a point near k = (0.59, 0.03, 0) to Γ. The least direct gap lies at Γ. Here k is in the reciprocal axes of the conventional cell."]}, "run_times": {"relaxation_and_ground_state": ["The learned potential PET-MAD, first guess at the structure, which DFT may not use (12 atoms): 14 s on 4 vCPUs (AMD EPYC).", "r²SCAN single point, 3 runs (12 atoms): from 7 s (36 k-points) to 19 s (245 k-points) on 4 vCPUs (AMD EPYC), summing to 42 s.", "r²SCAN relaxation (12 atoms, 75 k-points, 5 steps): 14 s on 4 vCPUs (AMD EPYC).", "r²SCAN single point with band energies, 3 runs (12 atoms, 75 k-points): from 10 s (bands at 13 k-points) to 21 s (bands at 81 k-points) on 4 vCPUs (AMD EPYC), summing to 41 s.", "r²SCAN+SOC single point with band energies (12 atoms, 36 k-points, bands at 10 k-points): 23 s on 4 vCPUs (AMD EPYC).", "Together these used 8.9 vCPU-minutes."]}}